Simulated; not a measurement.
{"formula": "Mg4Pt2AlSi", "space_group": "P-6m2", "property": "orbital make-up of the electronic states", "method": {"name": "r²SCAN, with Löwdin's projections of the states", "program": "our DFT code", "known_error": "In our tests on 61 crystals, our DFT code and VASP agreed within 0.05 eV on a centre and 1 point on a share nine times in ten, but another choice of orbitals often changes a share by 10 to 60% of itself, and typically moves a centre by 0.1 eV, or by 0.3 for an early metal's d and 0.7 for a metal's p."}, "notes": ["Our DFT code projects the states on free atoms' orbitals, made orthogonal by Löwdin's method, and our own script averages over energy, so counts and shares are approximate.", "A shell's centre is the mean energy of the middle 80% of its filled states, over all its element's atoms, and its marks are the means around their 10% and 90% points. Its count includes its share of the bonds, so a formally empty shell has one too.", "Energies are from the Fermi level, and states are counted down to −12 eV, or −17 for Al 3p and Si 3p. A shell may have gaps between its marks, so its centre is a mean and needn't be a level. Weight in a distant band can pull a mark far out, and the centre too.", "Densities of states are of both spins, and are converged to about 5%, except beside narrow peaks and in dips. Those at the Fermi level are averaged over about 0.1 eV, so beside a steep edge they take in its tail.", "The rest of the states lies in shells that aren't named, such as most elements' outer s, or in no orbital, as between the atoms. Most metals' empty p shells aren't projected on, so their neighbours' counts and shares take in part of that weight.", "These states are calculated without spin–orbit coupling, which would split Pt 5d."], "structure": {"cell": {"a": 4.312, "c": 8.58}, "sites": [["Mg", "2g", 0, 0, 0.3307], ["Mg", "2h", "1/3", "2/3", 0.1638], ["Pt", "1a", 0, 0, 0], ["Pt", "1d", "1/3", "2/3", 0.5], ["Al", "1e", "2/3", "1/3", 0], ["Si", "1f", "2/3", "1/3", 0.5]], "relaxed_in": "r²SCAN", "starting_structure": "a calculated one from the Open Quantum Materials Database"}, "values": {"filled_shells": {"Pt 5d": {"electrons_per_atom": 9.2, "centre_eV": -4.34, "lower_mark_eV": -5.6, "upper_mark_eV": -2.8}, "Al 3p": {"electrons_per_atom": 3.0, "centre_eV": -3.25, "lower_mark_eV": -6.4, "upper_mark_eV": -0.7}, "Si 3p": {"electrons_per_atom": 3.6, "centre_eV": -3.77, "lower_mark_eV": -6.6, "upper_mark_eV": -0.9}}, "states_at_the_fermi_level_per_eV_per_atom": 0.15, "mean_states_per_eV_per_atom_in_ranges_from_the_fermi_level": {"−1.5 to 0 eV": 0.32, "−0.3 to 0 eV": 0.15, "0 to 0.3 eV": 0.16, "0 to 1.5 eV": 0.21}, "shares_at_the_fermi_level_percent": {"Al 3p": 27, "Si 3p": 22, "Pt 5d": 16, "the rest": 35}, "states_at_the_fermi_level_per_eV_per_atom_of_its_element": {"Pt 5d": 0.1, "Al 3p": 0.33, "Si 3p": 0.27}}, "ground_state": {"method": "r²SCAN", "program": "our DFT code", "energy_above_hull_meV_per_atom": 0, "magnetic_order": "none"}, "notes_on_the_results": {"notes": ["Within 1.5 eV of the Fermi level the density of states, per eV and atom and averaged over about 0.1 eV, is highest (0.46) at −1.10 eV. Within 1.5 eV of the Fermi level it is lowest (0.15) at the Fermi level."]}, "run_times": {"this_property": ["Our DFT code, r²SCAN single point with density of states (8 atoms, 400 k-points, 2,592-point k-mesh for the density of states): 56 s on 4 vCPUs (AMD EPYC)."]}}